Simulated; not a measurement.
{"reaction": "ScCp2(NH2) → ScCp2 + NH2", "what": "Loss of NH2 from amidobis(cyclopentadienyl)scandium as a radical, in the gas", "ligands": {"Cp": "cyclopentadienyl", "NH2": "amido"}, "about": "Each species is calculated as one uncharged molecule in vacuum, in its lowest form found, whatever its form in a real solid, liquid or vapour. Molecules are chosen to fill series, and some have never been made.", "series": ["Loss of NH2 from MCp2(NH2) as a radical, in the gas", "Loss of X from ScCp2X as a radical, in the gas", "Loss of NH2 from Sc(NH2)Z2 as a radical, in the gas"], "method": {"program": "The DFT code, in Gaussian basis sets, with all electrons and scalar relativity (X2C).", "structures": "Shapes, conformers and spins were searched with the learned potential OrbMol-v2. The lowest few of each spin were then relaxed in PBE0-D3(BJ), which also gave the harmonic vibrations. That used x2c-TZVPPall on C and H, and the energies' basis on other atoms.", "energies": "Single points on those structures, each with a search for lower electronic states, in x2c-TZVPPall (quadruple zeta from K on) with added diffuse functions, and with no counterpoise correction. Open shells are unrestricted, and so is a singlet where that lowers it. Each species has the spin that is lowest in ωB97M-V, which is the main method. ωB97M(2) is a double hybrid. Its second-order term can fail badly for a partly filled d shell, above all in the first row.", "CCSD(T)": "On restricted Hartree–Fock orbitals, in x2c-TZVPPall, plus MP2's change on going to x2c-QZVPPall with added diffuse functions. Hf to Hg instead have cc-pwCVTZ-PP and cc-pwCVQZ-PP, with core potentials. The valence is correlated, with any shells just under it, and the rest is frozen. It isn't extrapolated to a complete basis.", "thermal_terms": "An ideal gas at 1 bar, of rigid rotors with PBE0-D3(BJ)'s unscaled harmonic vibrations. The entropy of modes under about 100 cm⁻¹ is damped by Grimme's formula. Only one conformer counts, so entropies and free energies of floppy molecules are rough. All the methods share these terms, and the spin–orbit shift.", "charges_and_bond_orders": "Intrinsic charges and spin populations come from the DFT code's own form of intrinsic atomic orbitals, and bond orders are Wiberg–Mayer indices in similar orbitals.", "spin_orbit_coupling": "Only degenerate radicals' first-order lowering is counted, from their PBE0 orbitals, or for a free atom from the DFT code's built-in PBE atom."}, "check_against_measurements": "This reaction counts as unchecked, as the check had too few cases like it. On 30 measured transition metals' bond enthalpies (nearly all to F, Cl or methyl, and none of them to Zr or Hf), ωB97M-V is off by a mean of 18 kJ/mol (4.8%), and passes the marks that were set beforehand.", "check_of_the_search": "Of 139 random reactions that were searched again, with 2.5 times the effort and other random starts, 0 of 263 species and 2 of 32 saddles came out over 4 kJ/mol lower. The largest fall in a barrier was 41 kJ/mol (13%). The reaction enthalpies moved by a mean of 0.1 kJ/mol (0.04%). That leaves out 1 whose repeat hadn't ended.", "products_less_reactants": {"enthalpy_at_298_K_kJ_per_mol": {"ωB97M-V": 386.5, "PBE0-D3(BJ)": 376.1, "r²SCAN-D4": 380.9, "ωB97M(2)": 402.9, "CCSD(T)": 403.0}, "agreement": "The 5 values agree on its sign. They span 27 kJ/mol, or 7% of ωB97M-V's.", "its_parts_kJ_per_mol": {"ωB97M-V electronic energy": 403.6, "spin–orbit shift": -0.6, "PBE0-D3(BJ) zero-point energy": -23.5, "heating to 298 K": 6.9}, "PBE0-D3(BJ)_entropy_at_298_K_J_per_mol_K": 172, "ωB97M-V_Gibbs_energy_at_1_bar_kJ_per_mol": {"298 K": 335, "500 K": 302, "700 K": 269}, "D3(BJ)_dispersion's_part_of_PBE0's_value_kJ_per_mol": 13.1}, "the_broken_bond_in_PBE0-D3(BJ)": {"ligand": "NH2", "distances_Å": {"Sc–N": 2.002}, "bond_order": 0.98, "relaxed_force_constant_N_per_m": 258, "ligand's_intrinsic_charge_e": -0.4, "ligand's_Bader_charge_e": -0.64, "electronic_energy_to_part_the_unrelaxed_fragments_kJ_per_mol": 412, "their_relaxation_afterwards_kJ_per_mol": {"the rest": -17, "the ligand": -2}}, "ceilings_on_the_rate": {"method": "A rough ceiling, as no path was searched: the equilibrium constant, times the rate at which the two products would rejoin if every collision of hard spheres 5 Å across did so, and at most kT/h. A barrier to rejoining, a change of spin or the need to line up makes the real rate lower, perhaps by powers of ten. It's the forward rate alone, in the high-pressure limit, so a small molecule at a reactor's pressure can be far slower, and a surface far faster. The rates aren't checked against measurements, and an error of 10 kJ/mol changes one 8-fold at 300 °C. The methods share their entropies, whose error can be tenfold too, and isn't in the spread.", "200 °C": {"log10_of_the_rate_per_s": {"ωB97M-V": -23.8, "PBE0-D3(BJ)": -22.6, "r²SCAN-D4": -23.2, "ωB97M(2)": -25.6, "CCSD(T)": -25.6}, "spread_across_methods_in_powers_of_ten": 3.0, "in_ωB97M-V": {"set_by": "the products' parting", "ΔH_kJ_per_mol": 386, "log10_of_the_prefactor_of_exp(−ΔH/RT)_per_s": 18.8}}, "300 °C": {"log10_of_the_rate_per_s": {"ωB97M-V": -16.5, "PBE0-D3(BJ)": -15.5, "r²SCAN-D4": -15.9, "ωB97M(2)": -17.9, "CCSD(T)": -18.0}, "spread_across_methods_in_powers_of_ten": 2.5, "in_ωB97M-V": {"set_by": "the products' parting", "ΔH_kJ_per_mol": 385, "log10_of_the_prefactor_of_exp(−ΔH/RT)_per_s": 18.7}}, "400 °C": {"log10_of_the_rate_per_s": {"ωB97M-V": -11.3, "PBE0-D3(BJ)": -10.5, "r²SCAN-D4": -10.9, "ωB97M(2)": -12.6, "CCSD(T)": -12.6}, "spread_across_methods_in_powers_of_ten": 2.1, "in_ωB97M-V": {"set_by": "the products' parting", "ΔH_kJ_per_mol": 385, "log10_of_the_prefactor_of_exp(−ΔH/RT)_per_s": 18.5}}}, "species": [{"species": "ScCp2(NH2)", "name": "amidobis(cyclopentadienyl)scandium", "formula": "C10H12NSc", "spin": "singlet", "starts_relaxed": {"by the learned potential": 32, "by DFT, until clearly higher": 2}, "in_PBE0-D3(BJ)": {"bonds_to_the_centre": [{"ligand": "Cp", "count": 2, "binds": "by 5 of its 5 possible donor atoms", "distances_Å": {"Sc–C": [2.47, 2.471, 2.471, 2.472, 2.485]}, "sum_of_those_bonds'_orders": 0.99, "ligand's_intrinsic_charge_e": -0.45}, {"ligand": "NH2", "count": 1, "distances_Å": {"Sc–N": 2.002}, "bond_order": 0.98, "relaxed_force_constant_N_per_m": 258, "ligand's_intrinsic_charge_e": -0.4}], "angles_degrees": {"Cp–Sc–Cp": [139], "Cp–Sc–N": [111]}, "centre's_charge_e": {"intrinsic": 1.3, "Bader": 1.86}, "dipole_moment_D": 0.2, "highest_filled_level_eV": -6.5, "orbital_gap_eV": 5.38, "zero_point_energy_kJ_per_mol": 508.9, "entropy_at_298_K_J_per_mol_K": 444, "strongest_harmonic_infrared_bands_[cm⁻¹,km/mol]": [[518, 108], [614, 87], [800, 365], [1042, 66], [1551, 58]], "atoms_Å": "Sc 0.000 0.000 0.000; C -1.473 0.827 -1.803; C -0.241 1.490 -1.956; C -0.053 2.326 -0.833; C -1.177 2.189 0.005; C -2.049 1.253 -0.585; H -1.896 0.106 -2.486; H 0.448 1.367 -2.778; H 0.795 2.971 -0.657; H -1.336 2.703 0.940; H -3.000 0.932 -0.185; C 0.432 -1.698 1.745; C 1.615 -0.949 1.608; C 1.348 0.371 2.034; C 0.002 0.431 2.447; C -0.569 -0.843 2.256; H 0.304 -2.738 1.487; H 2.557 -1.315 1.228; H 2.056 1.187 2.057; H -0.505 1.301 2.833; H -1.589 -1.120 2.479; N 0.599 -1.402 -1.297; H 1.096 -2.252 -1.072; H 0.459 -1.389 -2.297"}}, {"species": "ScCp2", "name": "bis(cyclopentadienyl)scandium", "formula": "C10H10Sc", "spin": "doublet", "⟨S²⟩_in_ωB97M-V": 0.751, "starts_relaxed": {"by the learned potential": 32, "by DFT, until clearly higher": 2}, "in_PBE0-D3(BJ)": {"bonds_to_the_centre": [{"ligand": "Cp", "count": 2, "binds": "by 5 of its 5 possible donor atoms", "distances_Å": {"Sc–C": [2.399, 2.401, 2.453, 2.457, 2.49]}, "sum_of_those_bonds'_orders": 1.05, "ligand's_intrinsic_charge_e": -0.58}], "angles_degrees": {"Cp–Sc–Cp": [179]}, "centre's_charge_e": {"intrinsic": 1.16, "Bader": 1.52}, "centre's_intrinsic_spin_population": 0.86, "dipole_moment_D": 0.36, "highest_filled_level_eV": -3.63, "orbital_gap_eV": 2.68, "zero_point_energy_kJ_per_mol": 435.0, "entropy_at_298_K_J_per_mol_K": 422, "strongest_harmonic_infrared_bands_[cm⁻¹,km/mol]": [[394, 21], [748, 80], [790, 176], [1004, 65], [1029, 53]], "atoms_Å": "Sc 0.000 0.000 0.000; C -1.691 0.811 1.496; C -2.271 -0.244 0.739; C -1.635 -1.451 1.122; C -0.672 -1.145 2.106; C -0.701 0.245 2.338; H -1.988 1.849 1.474; H -3.087 -0.151 0.038; H -1.858 -2.436 0.740; H -0.018 -1.855 2.593; H -0.088 0.781 3.047; C 0.988 1.532 -1.558; C 2.082 0.999 -0.831; C 2.183 -0.373 -1.136; C 1.160 -0.701 -2.049; C 0.415 0.475 -2.316; H 0.682 2.568 -1.576; H 2.735 1.550 -0.170; H 2.915 -1.058 -0.733; H 0.986 -1.676 -2.480; H -0.405 0.562 -3.012"}}, {"species": "NH2", "name": "aminyl radical", "formula": "H2N", "smiles": "[NH2]", "spin": "doublet", "⟨S²⟩_in_ωB97M-V": 0.753}], "run_times": ["search over shapes, conformers and spins, with the learned potential OrbMol-v2, 3 runs (3 to 24 atoms): 13 to 106 s each on 4 vCPUs (AMD EPYC, Intel Xeon).", "PBE0-D3(BJ) relaxations and vibrations, in the DFT code (24 atoms): 197 s on 16 vCPUs (AMD EPYC).", "single points in four functionals, with PBE0's charges and bond orders, in the DFT code (24 atoms): 89 s on 16 vCPUs (AMD EPYC).", "PBE0-D3(BJ) relaxations and vibrations, in the DFT code (21 atoms): 555 s on 8 vCPUs (AMD EPYC).", "single points in four functionals, with PBE0's charges and bond orders, in the DFT code (21 atoms): 391 s on 8 vCPUs (AMD EPYC).", "PBE0-D3(BJ) relaxations and vibrations, in the DFT code (3 atoms): 11 s on 4 vCPUs (AMD EPYC).", "single points in four functionals, with PBE0's charges and bond orders, in the DFT code (3 atoms): 13 s on 4 vCPUs (AMD EPYC).", "CCSD(T) in a triple-zeta basis, and MP2 in a quadruple-zeta one, in the DFT code, 2 runs (21 to 24 atoms): 32 to 139 s each on one H200.", "CCSD(T) in a triple-zeta basis, and MP2 in a quadruple-zeta one, in the DFT code (3 atoms): 6 s on 4 vCPUs (AMD EPYC).", "PBE0-D3(BJ) single points of the two unrelaxed fragments, in the DFT code (21 atoms): 29 s on 8 vCPUs (AMD EPYC)."]}